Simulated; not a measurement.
{"formula": "CaAl2S4", "space_group": "Cccm", "property": "large polarons", "method": {"name": "r²SCAN, by Fröhlich's model and Feynman's solution of it, from the band masses, the Born charges and the vibrations at Γ", "program": "dft", "known_error": "In our tests on six simple semiconductors and halides, the electrons' coupling lay within 20% of the value that follows from measurements in five (listed by Devreese, arXiv:cond-mat/0004497) and was half of it in CuCl (whose measured phonon we took from memory), and holes, edges of d or f bands and compounds of Pb, Bi or Po weren't tested."}, "notes": ["Masses are in electron masses, at the polar phonons' energy from each band edge, and α is the Fröhlich coupling. The model leaves out short-range forces, which can trap a carrier whatever its α.", "Here k is in the reciprocal vectors of the cell that is given.", "The remaining notes are on the crystal's structure and ground state.", "The gap in r²SCAN is typically 20 to 30% too narrow, by our tests."], "caution": "The crystal's structure or ground state is in some doubt; see the notes after the results.", "values": {"electron_frohlich_coupling": 2.23, "electron_polaron_binding_meV": 86, "electron_polaron_mass_m_e": 1.4, "hole_frohlich_coupling": null, "hole_polaron_binding_meV": null, "hole_polaron_mass_m_e": null, "mean_longitudinal_polar_phonon_meV": 37}, "structure": {"cell": {"a": 5.938, "b": 10.189, "c": 10.188}, "sites": [["Ca", "4a", 0, 0, 0.25], ["Al", "8l", 0.0012, 0.2631, 0], ["S", "8k", 0.25, 0.25, 0.1674], ["S", "8l", 0.23, 0.9163, 0]], "relaxed_in": "r²SCAN", "starting_structure": "a calculated one from the Alexandria database"}, "ground_state": {"method": "r²SCAN", "program": "dft", "energy_above_hull_meV_per_atom": 14, "magnetic_order": "none"}, "notes_on_the_results": {"notes": ["ε∞ is 4.52 and ε₀ is 9.79, and 1/ε∞ − 1/ε₀, as a mean over directions, is 0.119. The longitudinal polar modes that screen most lie between 20 and 64 meV. One mean stands for them only roughly.", "Electrons, at Γ: the conductivity mass is 0.80, and α uses ⟨√m⟩² = 0.91. Summed over the polar modes, α is 2.23, and with a mean phonon of 37 meV the length √(ħ/2mω) is 10.6 Å. The polaron is bound by 86.1 meV, and its mass is 1.4. With the band's anisotropy, the coupling is taken to add to the polaron's mass as α = 2.62 would in a round band. By direction and band, the masses run from about 0.57 to 2.9 or more, so one mass stands for them only roughly.", "Holes, at the zone-boundary point k = (0, 0, 0.5): the conductivity mass is 0.84, and α uses ⟨√m⟩² = 0.99, over 2 bands. Summed over the polar modes, α is 2.32, and with a mean phonon of 37 meV the length √(ħ/2mω) is 10.1 Å. The polaron is bound by 89.9 meV, and its mass is 1.6. With the band's anisotropy, the coupling is taken to add to the polaron's mass as α = 2.95 would in a round band. The bands' mixing, which is left out, would make the polaron heavier. By direction and band, the masses run from about 0.37 to 4.1 or more, so one mass stands for them only roughly. None of these numbers for the holes counts as a value, since in r²SCAN another valley at a point near k = (0, 0.54, 0), or a flat stretch of the band, lies within 0.05 eV of their edge, and the model leaves that out.", "The remaining notes are on the crystal's structure and ground state.", "The crystal lies 14 meV per atom above another structure of this formula, one from the Materials Project in space group Fddd."]}, "run_times": {"this_property": ["r²SCAN DFPT Γ-point phonons, permittivity and Born charges with their ground state (14 atoms, 32 k-points, further k-points of its own for the field's response): 23 s on 16 vCPUs (Intel Xeon).", "r²SCAN single point with band energies, 2 runs (14 atoms, 32 k-points, bands at 56 k-points): 5 s each on 16 vCPUs (AMD EPYC).", "r²SCAN single point with band energies, 4 runs (14 atoms, 32 k-points): from 10 s (bands at 1 k-point) to 14 s (bands at 10 k-points) on 4 vCPUs (Intel Xeon), summing to 49 s.", "Together these used 12 vCPU-minutes."]}}